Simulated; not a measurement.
{"formula": "MgCrN2", "space_group": "P6_3/mmc", "property": "lattice thermal conductivity", "of": {"temperature_K": 300}, "method": {"name": "the phonons' Boltzmann equation with three-phonon, four-phonon and isotope scattering but none by spins, and wave-like tunnelling between branches, on forces from r²SCAN", "program": "The DFT code, phono3py 4.13 and FourPhonon 1.3, with our own scripts for the force constants", "known_error": "In our test of r²SCAN near 300 K on 44 crystals that are bonded in three dimensions, it lay typically 13% above single crystals' measured values and 50% above polycrystals', and one in ten was off by a factor of 2. None of those was a metal or a magnet, or held hydrogen."}, "notes": ["The conductivity is a mean over directions, for the perfect lattice as it is at 0 K, whether or not that survives to this temperature.", "The force constants were fitted to the forces in 20 randomly displaced supercells, with Born charges found by perturbation theory with PBEsol+U, on the crystal as relaxed in that, with a U of 2.8 eV on Cr.", "The strongest bonds set the cubic forces' share, which says little of a loosely held atom.", "The carriers' medians are weighted by the heat that each mode carries, and that of the free path needn't be the product of the other two. These medians follow whichever modes still carry the heat, so more scattering can raise them.", "Branches are counted from the lowest at each wavevector.", "The phonons' mesh has 1,445 wavevectors, and a listed mode's share of the heat is that of all its equivalent wavevectors together. The modes nearest Γ also stand for the longer waves that the mesh misses, so their shares, and those of the lowest frequencies, depend on the mesh.", "The grains' walls are taken to scatter every phonon. The values by axis within one grain include tunnelling.", "The crystal is taken as perfectly ordered, and any mixing of its elements on one kind of site, as in a solid solution, would usually lower the conductivity, and greatly if their masses differ widely.", "The heat capacity and the diffusivity too are the vibrations' alone.", "Wavevectors q are in the reciprocal axes of the conventional cell.", "The remaining notes are on the crystal's structure and ground state.", "A non-collinear magnetic order, of which none was calculated, may be lower.", "r²SCAN can choose the wrong magnetic order, or give one to a crystal that really has none."], "caution": "The crystal's structure or ground state is in some doubt; see the notes after the results.", "structure": {"cell": {"a": 2.801, "c": 10.203}, "sites": [["Mg", "2a", 0, 0, 0], ["Cr", "2c", "1/3", "2/3", 0.25], ["N", "4f", "1/3", "2/3", 0.634]], "relaxed_in": "r²SCAN", "starting_structure": "a calculated one from the Open Quantum Materials Database"}, "values": {"conductivity_W_per_m_K": 53, "conductivity_by_axis_W_per_m_K": {"a": 60, "b": 60, "c": 40}, "isotopically_pure_conductivity_W_per_m_K": 59, "conductivity_in_100_nm_grains_W_per_m_K": 31, "conductivity_by_axis_within_one_100_nm_grain_W_per_m_K": {"a": 36, "b": 36, "c": 19}, "frequency_below_which_heat_is_carried_in_100_nm_grains_cm-1": {"50%": 229, "90%": 393}, "percent_of_heat_by_the_lowest_three_branches_in_100_nm_grains": 50, "lattice_thermal_diffusivity_mm2_per_s": 17, "isochoric_heat_capacity_MJ_per_m3_K": 3.15, "heat_carriers": {"median_free_path_nm": 62, "median_speed_km_per_s": 5.5, "median_lifetime_ps": 11, "percent_of_heat_capacity_that_carries_half_the_heat": 2.6}, "frequency_below_which_heat_is_carried_cm-1": {"50%": 188, "90%": 345}, "percent_of_heat_by_frequency_cm-1": {"0 to 100": 24, "100 to 150": 13, "150 to 200": 17, "200 to 250": 17, "250 to 300": 11, "300 to 350": 8, "350 to 400": 4, "400 to 450": 3, "over 450": 3}, "percent_of_heat_by_branch": {"1": 16, "2": 24, "3": 22, "4": 10, "5": 9, "6": 4, "7 to 24": 14}, "modes_that_carry_the_most_heat": [{"branch": 2, "at": "q = (1/17, 0, 1/5)", "equivalent_wavevectors": 12, "frequency_cm-1": 70, "speed_km_per_s": 6.6, "lifetime_ps": 71, "percent_of_heat": 4.4}, {"branch": 3, "at": "q = (1/17, 0, 0)", "equivalent_wavevectors": 6, "frequency_cm-1": 77, "speed_km_per_s": 9.5, "lifetime_ps": 55, "percent_of_heat": 4.3}, {"branch": 3, "at": "q = (0, 0, 1/5)", "equivalent_wavevectors": 2, "frequency_cm-1": 70, "speed_km_per_s": 11, "lifetime_ps": 140, "percent_of_heat": 3.9}, {"branch": 2, "at": "q = (1/17, 0, 0)", "equivalent_wavevectors": 6, "frequency_cm-1": 51, "speed_km_per_s": 6.2, "lifetime_ps": 68, "percent_of_heat": 2.3}, {"branch": 3, "at": "q = (1/17, 0, 1/5)", "equivalent_wavevectors": 12, "frequency_cm-1": 98, "speed_km_per_s": 9.3, "lifetime_ps": 17, "percent_of_heat": 2.0}, {"branch": 1, "at": "q = (1/17, 0, 1/5)", "equivalent_wavevectors": 12, "frequency_cm-1": 64, "speed_km_per_s": 6.1, "lifetime_ps": 28, "percent_of_heat": 1.5}, {"branch": 2, "at": "q = (1/17, 1/17, 2/5)", "equivalent_wavevectors": 12, "frequency_cm-1": 125, "speed_km_per_s": 6.0, "lifetime_ps": 38, "percent_of_heat": 1.4}, {"branch": 3, "at": "q = (1/17, 1/17, 0)", "equivalent_wavevectors": 6, "frequency_cm-1": 132, "speed_km_per_s": 9.2, "lifetime_ps": 25, "percent_of_heat": 1.3}], "heat_capacity_weighted_anharmonic_linewidth_percent_of_frequency": 0.41, "cubic_forces_at_classical_thermal_displacements_percent_of_harmonic": 10, "four_phonon_percent_of_heat_carrying_phonons_scattering": 2, "tunnelling_percent_of_conductivity": 0}, "ground_state": {"method": "r²SCAN", "program": "dft", "energy_above_hull_meV_per_atom": 54, "magnetic_order": "antiferromagnetic"}, "notes_on_the_results": {"notes": ["The forces are those of the antiferromagnetic state that was calculated, at 0 K. Its spins then have less symmetry than the crystal, so the fit averages the force constants over their domains, and misses the harmonic forces by 3.2%. Heat that the spins carry is left out, and so is their scattering of phonons. That scattering would lower the lattice's part, above all where the spins are disordered. In our test at 300 K, MnF₂, MnO and MnTe, and NiO and Fe₂O₃ with a U, came out at 0.7 to 1.4 times their measured conductivities, but Cr₂O₃ at 3.4 times.", "The conductivity would be 2% higher without four-phonon scattering, and 1% lower in the relaxation-time approximation.", "Our own correction for the longest sound waves, which phono3py's mesh samples poorly, gives 9% of the conductivity.", "By the fitted force constants, the lowest optical mode at Γ is 161 cm⁻¹, moving the atoms mostly perpendicular to c, with 76% of its kinetic energy on Cr and 24% on N; and the lowest mode of the waves that double the cell, at A, is 97 cm⁻¹, moving the atoms mostly perpendicular to c, with 54% of its kinetic energy on Cr, 26% on N and 20% on Mg. A mode can be low because its atoms are heavy, so these shares needn't show which atom is held most loosely.", "A separate calculation of its harmonic spectrum, by frozen waves, found no imaginary mode at its own wavevectors.", "The remaining notes are on the crystal's structure and ground state.", "Another structure of this formula, one built by analogy with a form of MgMnN₂, in space group C2/m, lies 19 meV per atom below the crystal.", "Without a U, the gap in r²SCAN of a compound with moments on an open d shell can be several times too narrow."]}, "run_times": {"this_property": ["Drawing of randomly displaced supercells: 1 s on 4 vCPUs (AMD EPYC).", "r²SCAN single point, 24 runs (spin-polarised): from 2.5 min (96 atoms, 36 k-points) to 7.8 min (160 atoms, 3×3×3 k-mesh) on 16 vCPUs (AMD EPYC), summing to 1.8 h.", "PBEsol+U single point, 2 runs (32 atoms, 36 k-points, spin-polarised): 16 to 18 s each on 4 vCPUs (AMD EPYC).", "PBEsol+U single point, 2 runs (32 atoms, spin-polarised): 12 s (144 k-points) and 13 s (128 k-points) on 16 vCPUs (AMD EPYC).", "PBEsol+U search for the lowest filling of the orbitals (32 atoms, 8 k-points, spin-polarised, light settings): 28 s on 4 vCPUs (AMD EPYC).", "PBEsol+U relaxation (32 atoms, 64 k-points, spin-polarised, 5 steps): 16 s on 16 vCPUs (AMD EPYC).", "PBEsol+U single point with band energies, 3 runs (32 atoms, 144 k-points, spin-polarised): from 14 s (bands at 20 k-points) to 33 s (bands at 108 k-points) on 16 vCPUs (AMD EPYC), summing to 67 s.", "PBEsol+U DFPT permittivity and Born charges with their ground state (32 atoms, 80 k-points, further k-points of its own for the field's response, spin-polarised): 78 s on 16 vCPUs (AMD EPYC).", "phono3py and FourPhonon, phonon Boltzmann transport with three-phonon scattering and randomly sampled four-phonon processes, after a fit of force constants to given forces (8 atoms, 1,445 three-phonon q-points): 6.3 min on 16 vCPUs (AMD EPYC).", "Together these used 31 vCPU-hours."]}}